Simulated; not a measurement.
{"material": "amorphous Al₀.₇Mg₀.₃O₁.₃₅ on GaN", "family": "amorphous insulators on GaN and silicon carbide", "design": {"channel": "GaN", "host": "Al", "guest": "Mg", "share": 0.3, "nitrogen": 0}, "what": "one periodic stack of amorphous Al₀.₇Mg₀.₃O₁.₃₅ and GaN(0001), with two interfaces", "formula": "Al40Ga120Mg17H18N120O86", "method": "Quenched from the melt with the learned potential PET-MAD, and partly relaxed in r²SCAN with the channel's inner planes held. The barriers use this stack's line-up, HSE06 edges for the channel, and dielectric-dependent PBE0 edges for the vibrating glass. The channel is two mirrored halves, whose backs are capped with hydrogen and face each other across a gap.", "check_against_measurements": {"summary": "Barriers for holes were compared with 18 photoemission values from three groups, mostly of simple oxides on GaN. A change of insulator within one group's values was 0.63 eV off, against 1.03 eV for predicting no change, but among the metal oxides alone it was hardly better than predicting no change. Barriers for electrons failed the same check (1.6 eV off, no better than no change), and oxynitrides, the interface's own dipole and the other properties are unchecked.", "properties": {"barrier for holes": {"bar": "missed, with an error in a change of 0.63 eV, where 0.5 was allowed and predicting no change gives 1.03", "least_change_taken_as_resolved": "0.65 eV"}}, "failed": {"barrier for electrons": "an error in a change of 1.63 eV, against a bar of 0.50 and 1.60 for predicting no change"}}, "known_limit": "Against 12 measured cases on GaN and SiC, ten of this method's conduction edges were within about 0.8 eV, as often high as low. MgO's was about 3 eV too low, and that of an oxide of Al and Ti 1.5 eV too high. So a change in the barrier for electrons between insulators was no better than predicting none.", "caveats": ["By our own rule, a cell is partly crystallised if its cations' strongest Bragg peak is over half a perfect crystal's. Glassy ones have 0.15 to 0.4 of it, and some lie between.", "The hybrid's gaps of these glasses can miss those of real films by about 2 eV either way. Silica's is 9.9 eV against a measured 8.9 (Afanas'ev and Stesmans, 2000), and MgO's barriers on GaN are 2.3 eV for holes and 0.1 for electrons, against a measured 1.2 and 2.8 (Supardan and colleagues, 2019)."], "against_photoemission": "This very pair wasn't compared. In the check's Al₂O₃ on GaN, the insulator's conduction edge over the channel's valence edge is 0.13 eV above the median of 3 series of measurements (whose values span 0.8 eV), and the barrier for holes is within 0.1 eV of the median of 2 series of measurements (whose values span 0.8 eV). This design may miss by another amount.", "quench_ps": 13.8, "partly_crystallised": false, "strongest_bragg_peak_of_the_cations": 0.179, "barriers_ev": {"electrons": 1.97, "holes": 1.831}, "r2scan_gap_at_one_k_point_ev": 2.158, "largest_force_left_ev_angstrom": 0.178, "structure_from_learned_potential": {"lattice_angstrom": [[9.567, 5.524, 0.0], [-9.567, 5.524, 0.0], [0.0, 0.0, 45.78]], "sites_fractional": [["Ga", 0.999, 0.5019, 0.6127], ["Ga", 0.1655, 0.8355, 0.6123], ["Ga", 0.0004, 0.0027, 0.6138], ["Ga", 0.1649, 0.3294, 0.6129], ["Ga", 0.3293, 0.6657, 0.6106], ["Ga", 0.3381, 0.1682, 0.6132], ["Ga", 0.4978, 0.5012, 0.6103], ["Ga", 0.6651, 0.83, 0.6117], ["Ga", 0.4966, 0.9964, 0.6129], ["Ga", 0.6663, 0.331, 0.6126], ["Ga", 0.8242, 0.6606, 0.616], ["Ga", 0.8279, 0.165, 0.6126], ["N", 0.1645, 0.6681, 0.5981], ["N", 0.3325, 0.9998, 0.5986], ["N", 0.1694, 0.1658, 0.5992], ["N", 0.3273, 0.4977, 0.5981], ["N", 0.4979, 0.8304, 0.5986], ["N", 0.5016, 0.3351, 0.5989], ["N", 0.6663, 0.6658, 0.5978], ["N", 0.8324, 0.9992, 0.5989], ["N", 0.6616, 0.1643, 0.5981], ["N", 0.8311, 0.4991, 0.5995], ["N", 0.9937, 0.8302, 0.6011], ["N", 0.9986, 0.3329, 0.6], ["Ga", 0.1662, 0.6669, 0.5557], ["Ga", 0.3335, 0.0001, 0.5561], ["Ga", 0.1672, 0.1663, 0.5564], ["Ga", 0.3322, 0.4994, 0.5556], ["Ga", 0.5002, 0.8334, 0.5558], ["Ga", 0.5003, 0.3331, 0.5561], ["Ga", 0.6676, 0.6669, 0.5558], ["Ga", 0.8335, 0.0, 0.5563], ["Ga", 0.666, 0.1664, 0.5559], ["Ga", 0.8328, 0.5003, 0.5566], ["Ga", 0.9983, 0.8325, 0.5572], ["Ga", 0.9999, 0.3334, 0.5566], ["N", 0.0, 0.5, 0.5422], ["N", 0.1667, 0.8333, 0.5422], ["N", 0.0, 0.0, 0.5422], ["N", 0.1667, 0.3333, 0.5422], ["N", 0.3333, 0.6667, 0.5422], ["N", 0.3333, 0.1667, 0.5422], ["N", 0.5, 0.5, 0.5422], ["N", 0.6667, 0.8333, 0.5422], ["N", 0.5, 0.0, 0.5422], ["N", 0.6667, 0.3333, 0.5422], ["N", 0.8333, 0.6667, 0.5422], ["N", 0.8333, 0.1667, 0.5422], ["Ga", 0.0, 0.5, 0.4994], ["Ga", 0.1667, 0.8333, 0.4994], ["Ga", 0.0, 0.0, 0.4994], ["Ga", 0.1667, 0.3333, 0.4994], ["Ga", 0.3333, 0.6667, 0.4994], ["Ga", 0.3333, 0.1667, 0.4994], ["Ga", 0.5, 0.5, 0.4994], ["Ga", 0.6667, 0.8333, 0.4994], ["Ga", 0.5, 0.0, 0.4994], ["Ga", 0.6667, 0.3333, 0.4994], ["Ga", 0.8333, 0.6667, 0.4994], ["Ga", 0.8333, 0.1667, 0.4994], ["N", 0.1667, 0.6667, 0.4854], ["N", 0.3333, 1.0, 0.4854], ["N", 0.1667, 0.1667, 0.4854], ["N", 0.3333, 0.5, 0.4854], ["N", 0.5, 0.8333, 0.4854], ["N", 0.5, 0.3333, 0.4854], ["N", 0.6667, 0.6667, 0.4854], ["N", 0.8333, 1.0, 0.4854], ["N", 0.6667, 0.1667, 0.4854], ["N", 0.8333, 0.5, 0.4854], ["N", 0.0, 0.8333, 0.4854], ["N", 1.0, 0.3333, 0.4854], ["Ga", 0.1667, 0.6667, 0.4427], ["Ga", 0.3333, 1.0, 0.4427], ["Ga", 0.1667, 0.1667, 0.4427], ["Ga", 0.3333, 0.5, 0.4427], ["Ga", 0.5, 0.8333, 0.4427], ["Ga", 0.5, 0.3333, 0.4427], ["Ga", 0.6667, 0.6667, 0.4427], ["Ga", 0.8333, 1.0, 0.4427], ["Ga", 0.6667, 0.1667, 0.4427], ["Ga", 0.8333, 0.5, 0.4427], ["Ga", 0.0, 0.8333, 0.4427], ["Ga", 1.0, 0.3333, 0.4427], ["N", 0.0, 0.5, 0.4287], ["N", 0.1667, 0.8333, 0.4287], ["N", 0.0, 0.0, 0.4287], ["N", 0.1667, 0.3333, 0.4287], ["N", 0.3333, 0.6667, 0.4287], ["N", 0.3333, 0.1667, 0.4287], ["N", 0.5, 0.5, 0.4287], ["N", 0.6667, 0.8333, 0.4287], ["N", 0.5, 0.0, 0.4287], ["N", 0.6667, 0.3333, 0.4287], ["N", 0.8333, 0.6667, 0.4287], ["N", 0.8333, 0.1667, 0.4287], ["Ga", 0.0, 0.5, 0.3859], ["Ga", 0.1667, 0.8333, 0.3859], ["Ga", 0.0, 0.0, 0.3859], ["Ga", 0.1667, 0.3333, 0.3859], ["Ga", 0.3333, 0.6667, 0.3859], ["Ga", 0.3333, 0.1667, 0.3859], ["Ga", 0.5, 0.5, 0.3859], ["Ga", 0.6667, 0.8333, 0.3859], ["Ga", 0.5, 0.0, 0.3859], ["Ga", 0.6667, 0.3333, 0.3859], ["Ga", 0.8333, 0.6667, 0.3859], ["Ga", 0.8333, 0.1667, 0.3859], ["N", 0.1667, 0.6667, 0.372], ["N", 0.3333, 1.0, 0.372], ["N", 0.1667, 0.1667, 0.372], ["N", 0.3333, 0.5, 0.372], ["N", 0.5, 0.8333, 0.372], ["N", 0.5, 0.3333, 0.372], ["N", 0.6667, 0.6667, 0.372], ["N", 0.8333, 1.0, 0.372], ["N", 0.6667, 0.1667, 0.372], ["N", 0.8333, 0.5, 0.372], ["N", 0.0, 0.8333, 0.372], ["N", 1.0, 0.3333, 0.372], ["H", 0.3333, 1.0, 0.3497], ["H", 0.1667, 0.1667, 0.3497], ["H", 0.3333, 0.5, 0.3497], ["H", 0.5, 0.8333, 0.3497], ["H", 0.6667, 0.6667, 0.3497], ["H", 0.6667, 0.1667, 0.3497], ["H", 0.8333, 0.5, 0.3497], ["H", 0.0, 0.8333, 0.3497], ["H", 1.0, 0.3333, 0.3497], ["Ga", 0.9989, 0.4995, 0.0006], ["Ga", 0.1669, 0.834, 0.9991], ["Ga", 0.0029, 0.0024, 0.0018], ["Ga", 0.1641, 0.3306, 0.9993], ["Ga", 0.3309, 0.6658, 0.9984], ["Ga", 0.3364, 0.1674, 0.0018], ["Ga", 0.5007, 0.5052, 0.001], ["Ga", 0.6759, 0.8393, 0.9992], ["Ga", 0.4989, 0.9988, 0.0022], ["Ga", 0.6634, 0.3298, 0.0023], ["Ga", 0.8255, 0.6573, 0.9979], ["Ga", 0.8316, 0.1682, 0.0001], ["N", 0.1653, 0.6672, 0.0139], ["N", 0.3317, 0.9991, 0.0153], ["N", 0.1704, 0.1692, 0.0146], ["N", 0.3299, 0.4999, 0.0134], ["N", 0.5029, 0.8313, 0.0126], ["N", 0.5007, 0.3374, 0.0148], ["N", 0.6696, 0.6704, 0.0135], ["N", 0.837, 0.0043, 0.0149], ["N", 0.6637, 0.165, 0.0154], ["N", 0.8306, 0.498, 0.014], ["N", 0.9944, 0.8262, 0.0122], ["N", 0.0002, 0.3333, 0.0139], ["Ga", 0.1669, 0.667, 0.0564], ["Ga", 0.3328, 0.9996, 0.0573], ["Ga", 0.1673, 0.1676, 0.057], ["Ga", 0.3323, 0.5, 0.0563], ["Ga", 0.5004, 0.8323, 0.0562], ["Ga", 0.5001, 0.334, 0.0572], ["Ga", 0.6678, 0.6677, 0.0565], ["Ga", 0.8336, 0.0007, 0.057], ["Ga", 0.6667, 0.1664, 0.0575], ["Ga", 0.8335, 0.5004, 0.0568], ["Ga", 0.9992, 0.8316, 0.056], ["Ga", 0.0002, 0.3332, 0.0565], ["N", 0.0, 0.5, 0.0707], ["N", 0.1667, 0.8333, 0.0707], ["N", 0.0, 0.0, 0.0707], ["N", 0.1667, 0.3333, 0.0707], ["N", 0.3333, 0.6667, 0.0707], ["N", 0.3333, 0.1667, 0.0707], ["N", 0.5, 0.5, 0.0707], ["N", 0.6667, 0.8333, 0.0707], ["N", 0.5, 0.0, 0.0707], ["N", 0.6667, 0.3333, 0.0707], ["N", 0.8333, 0.6667, 0.0707], ["N", 0.8333, 0.1667, 0.0707], ["Ga", 0.0, 0.5, 0.1135], ["Ga", 0.1667, 0.8333, 0.1135], ["Ga", 0.0, 0.0, 0.1135], ["Ga", 0.1667, 0.3333, 0.1135], ["Ga", 0.3333, 0.6667, 0.1135], ["Ga", 0.3333, 0.1667, 0.1135], ["Ga", 0.5, 0.5, 0.1135], ["Ga", 0.6667, 0.8333, 0.1135], ["Ga", 0.5, 0.0, 0.1135], ["Ga", 0.6667, 0.3333, 0.1135], ["Ga", 0.8333, 0.6667, 0.1135], ["Ga", 0.8333, 0.1667, 0.1135], ["N", 0.1667, 0.6667, 0.1274], ["N", 0.3333, 1.0, 0.1274], ["N", 0.1667, 0.1667, 0.1274], ["N", 0.3333, 0.5, 0.1274], ["N", 0.5, 0.8333, 0.1274], ["N", 0.5, 0.3333, 0.1274], ["N", 0.6667, 0.6667, 0.1274], ["N", 0.8333, 1.0, 0.1274], ["N", 0.6667, 0.1667, 0.1274], ["N", 0.8333, 0.5, 0.1274], ["N", 0.0, 0.8333, 0.1274], ["N", 1.0, 0.3333, 0.1274], ["Ga", 0.1667, 0.6667, 0.1702], ["Ga", 0.3333, 1.0, 0.1702], ["Ga", 0.1667, 0.1667, 0.1702], ["Ga", 0.3333, 0.5, 0.1702], ["Ga", 0.5, 0.8333, 0.1702], ["Ga", 0.5, 0.3333, 0.1702], ["Ga", 0.6667, 0.6667, 0.1702], ["Ga", 0.8333, 1.0, 0.1702], ["Ga", 0.6667, 0.1667, 0.1702], ["Ga", 0.8333, 0.5, 0.1702], ["Ga", 0.0, 0.8333, 0.1702], ["Ga", 1.0, 0.3333, 0.1702], ["N", 0.0, 0.5, 0.1842], ["N", 0.1667, 0.8333, 0.1842], ["N", 0.0, 0.0, 0.1842], ["N", 0.1667, 0.3333, 0.1842], ["N", 0.3333, 0.6667, 0.1842], ["N", 0.3333, 0.1667, 0.1842], ["N", 0.5, 0.5, 0.1842], ["N", 0.6667, 0.8333, 0.1842], ["N", 0.5, 0.0, 0.1842], ["N", 0.6667, 0.3333, 0.1842], ["N", 0.8333, 0.6667, 0.1842], ["N", 0.8333, 0.1667, 0.1842], ["Ga", 0.0, 0.5, 0.2269], ["Ga", 0.1667, 0.8333, 0.2269], ["Ga", 0.0, 0.0, 0.2269], ["Ga", 0.1667, 0.3333, 0.2269], ["Ga", 0.3333, 0.6667, 0.2269], ["Ga", 0.3333, 0.1667, 0.2269], ["Ga", 0.5, 0.5, 0.2269], ["Ga", 0.6667, 0.8333, 0.2269], ["Ga", 0.5, 0.0, 0.2269], ["Ga", 0.6667, 0.3333, 0.2269], ["Ga", 0.8333, 0.6667, 0.2269], ["Ga", 0.8333, 0.1667, 0.2269], ["N", 0.1667, 0.6667, 0.2409], ["N", 0.3333, 1.0, 0.2409], ["N", 0.1667, 0.1667, 0.2409], ["N", 0.3333, 0.5, 0.2409], ["N", 0.5, 0.8333, 0.2409], ["N", 0.5, 0.3333, 0.2409], ["N", 0.6667, 0.6667, 0.2409], ["N", 0.8333, 1.0, 0.2409], ["N", 0.6667, 0.1667, 0.2409], ["N", 0.8333, 0.5, 0.2409], ["N", 0.0, 0.8333, 0.2409], ["N", 1.0, 0.3333, 0.2409], ["H", 0.3333, 1.0, 0.2632], ["H", 0.1667, 0.1667, 0.2632], ["H", 0.3333, 0.5, 0.2632], ["H", 0.5, 0.8333, 0.2632], ["H", 0.6667, 0.6667, 0.2632], ["H", 0.6667, 0.1667, 0.2632], ["H", 0.8333, 0.5, 0.2632], ["H", 0.0, 0.8333, 0.2632], ["H", 1.0, 0.3333, 0.2632], ["O", 0.066, 0.5381, 0.8072], ["Al", 0.9257, 0.9642, 0.7673], ["O", 0.1281, 0.6079, 0.9071], ["O", 0.365, 0.1809, 0.9611], ["Al", 0.0539, 0.3317, 0.8696], ["O", 0.0269, 0.0131, 0.9623], ["Al", 0.8161, 0.4578, 0.9454], ["O", 0.1613, 0.9486, 0.7625], ["O", 0.4448, 0.0168, 0.8532], ["Al", 0.0963, 0.1823, 0.6779], ["Mg", 0.5136, 0.829, 0.6746], ["Al", 0.0901, 0.4883, 0.7141], ["O", 0.4744, 0.6422, 0.6931], ["O", 0.3791, 0.4312, 0.7471], ["O", 0.7979, 0.5384, 0.7173], ["O", 0.6684, 0.3129, 0.6542], ["Al", 0.8889, 0.7879, 0.8879], ["O", 0.4067, 0.6409, 0.8981], ["O", 0.8197, 0.4461, 0.9068], ["Al", 0.9828, 0.564, 0.8865], ["O", 0.492, 0.4489, 0.9082], ["Al", 0.3207, 0.8703, 0.8337], ["O", 0.73, 0.8687, 0.9595], ["Mg", 0.8199, 0.9871, 0.6711], ["O", 0.4598, 0.7047, 0.7493], ["Al", 0.4898, 0.5395, 0.7822], ["Al", 0.651, 0.1225, 0.6713], ["Al", 0.8093, 0.1011, 0.7234], ["O", 0.2055, 0.1439, 0.6991], ["Al", 0.1657, 0.0148, 0.7973], ["O", 0.5178, 0.4167, 0.8043], ["O", 0.4915, 0.1538, 0.9092], ["Mg", 0.873, 0.469, 0.8195], ["Al", 0.0995, 0.5897, 0.7718], ["O", 0.2476, 0.7149, 0.8534], ["Al", 0.3477, 0.3416, 0.8211], ["O", 0.5221, 0.4083, 0.6969], ["O", 0.3532, 0.8665, 0.9069], ["O", 0.057, 0.325, 0.9079], ["O", 0.5156, 0.991, 0.7565], ["O", 0.881, 0.8769, 0.857], ["Al", 0.517, 0.0178, 0.8909], ["Mg", 0.8336, 0.4872, 0.6753], ["O", 0.5525, 0.6384, 0.8516], ["O", 0.6, 0.7116, 0.7952], ["O", 0.0087, 0.5422, 0.6524], ["O", 0.7406, 0.7569, 0.7034], ["O", 0.1581, 0.6728, 0.7051], ["Al", 0.1518, 0.0369, 0.7301], ["O", 0.6485, 0.1669, 0.8093], ["O", 0.3146, 0.4661, 0.8011], ["Mg", 0.593, 0.2915, 0.7912], ["Al", 0.3736, 0.564, 0.7251], ["Al", 0.8845, 0.8954, 0.9387], ["O", 0.1176, 0.4622, 0.7514], ["Mg", 0.6662, 0.7662, 0.7466], ["Mg", 0.6549, 0.5424, 0.8346], ["O", 0.2279, 0.4655, 0.7014], ["Mg", 0.3484, 0.3467, 0.9427], ["Al", 0.8687, 0.7259, 0.7177], ["Al", 0.29, 0.7005, 0.8894], ["O", 0.7356, 0.9833, 0.8177], ["Al", 0.4079, 0.5075, 0.8752], ["O", 0.6629, 0.8129, 0.6524], ["Al", 0.0669, 0.1948, 0.9276], ["O", 0.9804, 0.968, 0.8045], ["O", 0.5064, 0.9823, 0.6528], ["O", 0.2174, 0.1834, 0.9157], ["O", 0.708, 0.4064, 0.8469], ["Al", 0.7454, 0.0245, 0.9386], ["O", 0.6122, 0.9581, 0.914], ["O", 0.2482, 0.1936, 0.8007], ["O", 0.9956, 0.6523, 0.7553], ["O", 0.7829, 0.981, 0.7539], ["O", 0.7784, 0.5969, 0.9555], ["O", 0.6706, 0.0031, 0.6976], ["O", 0.7817, 0.4297, 0.7737], ["Mg", 0.2351, 0.0008, 0.6773], ["O", 0.0706, 0.1149, 0.7522], ["O", 0.3076, 0.6546, 0.6531], ["O", 0.6893, 0.156, 0.8732], ["O", 0.9499, 0.139, 0.7003], ["O", 0.3893, 0.348, 0.8575], ["O", 0.4824, 0.0013, 0.9611], ["O", 0.8008, 0.1461, 0.6517], ["Al", 0.3351, 0.8394, 0.9453], ["O", 0.7298, 0.7331, 0.9104], ["Al", 0.76, 0.334, 0.874], ["O", 0.9989, 0.8632, 0.9174], ["O", 0.368, 0.1673, 0.653], ["O", 0.9896, 0.1835, 0.8479], ["Al", 0.4203, 0.8193, 0.7691], ["O", 0.9156, 0.4015, 0.7053], ["O", 0.3021, 0.9782, 0.7185], ["O", 0.6318, 0.5572, 0.7564], ["O", 0.4236, 0.8143, 0.8084], ["O", 0.8971, 0.0449, 0.9201], ["O", 0.1996, 0.8629, 0.9595], ["O", 0.23, 0.4556, 0.8605], ["Al", 0.164, 0.6814, 0.6663], ["Mg", 0.7018, 0.0826, 0.7787], ["Al", 0.6243, 0.5784, 0.933], ["O", 0.5721, 0.8872, 0.858], ["O", 0.9438, 0.6827, 0.8699], ["Al", 0.6361, 0.6506, 0.6723], ["O", 0.1893, 0.3361, 0.6539], ["O", 0.9464, 0.4174, 0.8627], ["O", 0.1842, 0.9011, 0.8215], ["O", 0.5606, 0.1724, 0.6983], ["Al", 0.513, 0.2759, 0.675], ["O", 0.0074, 0.034, 0.6536], ["Mg", 0.9772, 0.7905, 0.832], ["Al", 0.4754, 0.0907, 0.732], ["O", 0.1662, 0.3296, 0.9581], ["O", 0.6589, 0.3157, 0.9604], ["O", 0.2461, 0.7513, 0.7614], ["Mg", 0.3946, 0.246, 0.8909], ["Mg", 0.2322, 0.5629, 0.8268], ["Mg", 0.1888, 0.3156, 0.7679], ["O", 0.8356, 0.6344, 0.8099], ["Al", 0.33, 0.5077, 0.6676], ["Al", 0.5235, 0.4038, 0.7347], ["Al", 0.8154, 0.3925, 0.7368], ["Al", 0.627, 0.059, 0.8396], ["Mg", 0.6001, 0.7961, 0.8912], ["O", 0.0455, 0.8564, 0.7122], ["O", 0.5063, 0.2486, 0.7502], ["O", 0.7799, 0.2172, 0.7448], ["Mg", 0.1737, 0.0045, 0.9381], ["O", 0.9734, 0.4871, 0.9606], ["O", 0.7728, 0.6206, 0.6555], ["O", 0.3065, 0.6765, 0.9587], ["Mg", 0.1309, 0.4864, 0.9381], ["O", 0.8581, 0.7864, 0.7554], ["O", 0.4986, 0.5188, 0.9613], ["O", 0.1853, 0.8378, 0.6528], ["Al", 0.5777, 0.7917, 0.8266], ["Al", 0.8192, 0.6125, 0.7715], ["Al", 0.1565, 0.8066, 0.7359], ["O", 0.4826, 0.5217, 0.6497], ["Al", 0.5079, 0.1645, 0.9471], ["Al", 0.8983, 0.0168, 0.8347], ["O", 0.8057, 0.1645, 0.9614]]}, "structure_after_r2scan": {"lattice_angstrom": [[9.567, 5.524, 0.0], [-9.567, 5.524, 0.0], [0.0, 0.0, 45.78]], "sites_fractional": [["Ga", 0.0021, 0.5016, 0.6125], ["Ga", 0.1683, 0.8355, 0.6125], ["Ga", 0.0038, 0.0031, 0.6137], ["Ga", 0.1692, 0.3292, 0.6131], ["Ga", 0.3321, 0.6649, 0.6109], ["Ga", 0.3402, 0.167, 0.6141], ["Ga", 0.5006, 0.5021, 0.6111], ["Ga", 0.6671, 0.8299, 0.6119], ["Ga", 0.4993, 0.9961, 0.6128], ["Ga", 0.6689, 0.331, 0.6124], ["Ga", 0.828, 0.66, 0.6149], ["Ga", 0.831, 0.1654, 0.6124], ["N", 0.1679, 0.6683, 0.5981], ["N", 0.3351, 1.0, 0.5986], ["N", 0.1728, 0.1656, 0.599], ["N", 0.331, 0.498, 0.5982], ["N", 0.5, 0.8297, 0.5985], ["N", 0.5031, 0.3352, 0.5994], ["N", 0.6684, 0.6656, 0.5978], ["N", 0.8346, 0.9988, 0.5989], ["N", 0.6642, 0.1642, 0.598], ["N", 0.8341, 0.4982, 0.599], ["N", 0.9969, 0.8306, 0.6008], ["N", 0.0025, 0.333, 0.5999], ["Ga", 0.1667, 0.6671, 0.5558], ["Ga", 0.3338, 0.0004, 0.5563], ["Ga", 0.1678, 0.1664, 0.5565], ["Ga", 0.3327, 0.4995, 0.5558], ["Ga", 0.5003, 0.8333, 0.556], ["Ga", 0.5003, 0.3332, 0.5565], ["Ga", 0.6675, 0.6668, 0.5559], ["Ga", 0.8337, 0.9998, 0.5564], ["Ga", 0.6662, 0.1663, 0.556], ["Ga", 0.8332, 0.5001, 0.5565], ["Ga", 0.9988, 0.8327, 0.5572], ["Ga", 0.0005, 0.3334, 0.5567], ["N", 0.0, 0.5, 0.5422], ["N", 0.1667, 0.8333, 0.5422], ["N", 0.0, 0.0, 0.5422], ["N", 0.1667, 0.3333, 0.5422], ["N", 0.3333, 0.6667, 0.5422], ["N", 0.3333, 0.1667, 0.5422], ["N", 0.5, 0.5, 0.5422], ["N", 0.6667, 0.8333, 0.5422], ["N", 0.5, 0.0, 0.5422], ["N", 0.6667, 0.3333, 0.5422], ["N", 0.8333, 0.6667, 0.5422], ["N", 0.8333, 0.1667, 0.5422], ["Ga", 0.0, 0.5, 0.4994], ["Ga", 0.1667, 0.8333, 0.4994], ["Ga", 0.0, 0.0, 0.4994], ["Ga", 0.1667, 0.3333, 0.4994], ["Ga", 0.3333, 0.6667, 0.4994], ["Ga", 0.3333, 0.1667, 0.4994], ["Ga", 0.5, 0.5, 0.4994], ["Ga", 0.6667, 0.8333, 0.4994], ["Ga", 0.5, 0.0, 0.4994], ["Ga", 0.6667, 0.3333, 0.4994], ["Ga", 0.8333, 0.6667, 0.4994], ["Ga", 0.8333, 0.1667, 0.4994], ["N", 0.1667, 0.6667, 0.4854], ["N", 0.3333, 1.0, 0.4854], ["N", 0.1667, 0.1667, 0.4854], ["N", 0.3333, 0.5, 0.4854], ["N", 0.5, 0.8333, 0.4854], ["N", 0.5, 0.3333, 0.4854], ["N", 0.6667, 0.6667, 0.4854], ["N", 0.8333, 1.0, 0.4854], ["N", 0.6667, 0.1667, 0.4854], ["N", 0.8333, 0.5, 0.4854], ["N", 0.0, 0.8333, 0.4854], ["N", 1.0, 0.3333, 0.4854], ["Ga", 0.1667, 0.6667, 0.4427], ["Ga", 0.3333, 1.0, 0.4427], ["Ga", 0.1667, 0.1667, 0.4427], ["Ga", 0.3333, 0.5, 0.4427], ["Ga", 0.5, 0.8333, 0.4427], ["Ga", 0.5, 0.3333, 0.4427], ["Ga", 0.6667, 0.6667, 0.4427], ["Ga", 0.8333, 1.0, 0.4427], ["Ga", 0.6667, 0.1667, 0.4427], ["Ga", 0.8333, 0.5, 0.4427], ["Ga", 0.0, 0.8333, 0.4427], ["Ga", 1.0, 0.3333, 0.4427], ["N", 0.0, 0.5, 0.4287], ["N", 0.1667, 0.8333, 0.4287], ["N", 0.0, 0.0, 0.4287], ["N", 0.1667, 0.3333, 0.4287], ["N", 0.3333, 0.6667, 0.4287], ["N", 0.3333, 0.1667, 0.4287], ["N", 0.5, 0.5, 0.4287], ["N", 0.6667, 0.8333, 0.4287], ["N", 0.5, 0.0, 0.4287], ["N", 0.6667, 0.3333, 0.4287], ["N", 0.8333, 0.6667, 0.4287], ["N", 0.8333, 0.1667, 0.4287], ["Ga", 0.0, 0.5, 0.3859], ["Ga", 0.1667, 0.8333, 0.3859], ["Ga", 0.0, 0.0, 0.3859], ["Ga", 0.1667, 0.3333, 0.3859], ["Ga", 0.3333, 0.6667, 0.3859], ["Ga", 0.3333, 0.1667, 0.3859], ["Ga", 0.5, 0.5, 0.3859], ["Ga", 0.6667, 0.8333, 0.3859], ["Ga", 0.5, 0.0, 0.3859], ["Ga", 0.6667, 0.3333, 0.3859], ["Ga", 0.8333, 0.6667, 0.3859], ["Ga", 0.8333, 0.1667, 0.3859], ["N", 0.1667, 0.6667, 0.372], ["N", 0.3333, 1.0, 0.372], ["N", 0.1667, 0.1667, 0.372], ["N", 0.3333, 0.5, 0.372], ["N", 0.5, 0.8333, 0.372], ["N", 0.5, 0.3333, 0.372], ["N", 0.6667, 0.6667, 0.372], ["N", 0.8333, 1.0, 0.372], ["N", 0.6667, 0.1667, 0.372], ["N", 0.8333, 0.5, 0.372], ["N", 0.0, 0.8333, 0.372], ["N", 1.0, 0.3333, 0.372], ["H", 0.3333, 1.0, 0.3497], ["H", 0.1667, 0.1667, 0.3497], ["H", 0.3333, 0.5, 0.3497], ["H", 0.5, 0.8333, 0.3497], ["H", 0.6667, 0.6667, 0.3497], ["H", 0.6667, 0.1667, 0.3497], ["H", 0.8333, 0.5, 0.3497], ["H", 0.0, 0.8333, 0.3497], ["H", 1.0, 0.3333, 0.3497], ["Ga", 0.9975, 0.5003, 0.0005], ["Ga", 0.1659, 0.8347, 0.9994], ["Ga", 0.0017, 0.0031, 0.0012], ["Ga", 0.1631, 0.3315, 0.9997], ["Ga", 0.3303, 0.6663, 0.9986], ["Ga", 0.3351, 0.1683, 0.0022], ["Ga", 0.5003, 0.5063, 0.0011], ["Ga", 0.675, 0.8396, 0.9986], ["Ga", 0.4984, 0.9997, 0.0019], ["Ga", 0.6635, 0.3315, 0.0019], ["Ga", 0.8245, 0.6586, 0.9979], ["Ga", 0.8301, 0.1678, 0.9996], ["N", 0.1644, 0.6675, 0.014], ["N", 0.3318, 0.0001, 0.0154], ["N", 0.1689, 0.1691, 0.0146], ["N", 0.3295, 0.5006, 0.0136], ["N", 0.5027, 0.8326, 0.0125], ["N", 0.5009, 0.3386, 0.0148], ["N", 0.669, 0.6716, 0.0136], ["N", 0.8359, 0.0043, 0.0146], ["N", 0.6633, 0.1663, 0.0151], ["N", 0.8297, 0.4991, 0.014], ["N", 0.9938, 0.8276, 0.0122], ["N", 0.9983, 0.3335, 0.0138], ["Ga", 0.1666, 0.667, 0.0564], ["Ga", 0.3329, 0.9997, 0.0573], ["Ga", 0.167, 0.1674, 0.057], ["Ga", 0.3323, 0.5001, 0.0563], ["Ga", 0.5006, 0.8326, 0.056], ["Ga", 0.5003, 0.3342, 0.0572], ["Ga", 0.6678, 0.668, 0.0564], ["Ga", 0.8334, 0.0006, 0.0567], ["Ga", 0.6666, 0.1665, 0.0572], ["Ga", 0.8332, 0.5006, 0.0568], ["Ga", 0.9989, 0.8317, 0.0558], ["Ga", 0.9998, 0.3331, 0.0564], ["N", 0.0, 0.5, 0.0707], ["N", 0.1667, 0.8333, 0.0707], ["N", 0.0, 0.0, 0.0707], ["N", 0.1667, 0.3333, 0.0707], ["N", 0.3333, 0.6667, 0.0707], ["N", 0.3333, 0.1667, 0.0707], ["N", 0.5, 0.5, 0.0707], ["N", 0.6667, 0.8333, 0.0707], ["N", 0.5, 0.0, 0.0707], ["N", 0.6667, 0.3333, 0.0707], ["N", 0.8333, 0.6667, 0.0707], ["N", 0.8333, 0.1667, 0.0707], ["Ga", 0.0, 0.5, 0.1135], ["Ga", 0.1667, 0.8333, 0.1135], ["Ga", 0.0, 0.0, 0.1135], ["Ga", 0.1667, 0.3333, 0.1135], ["Ga", 0.3333, 0.6667, 0.1135], ["Ga", 0.3333, 0.1667, 0.1135], ["Ga", 0.5, 0.5, 0.1135], ["Ga", 0.6667, 0.8333, 0.1135], ["Ga", 0.5, 0.0, 0.1135], ["Ga", 0.6667, 0.3333, 0.1135], ["Ga", 0.8333, 0.6667, 0.1135], ["Ga", 0.8333, 0.1667, 0.1135], ["N", 0.1667, 0.6667, 0.1274], ["N", 0.3333, 1.0, 0.1274], ["N", 0.1667, 0.1667, 0.1274], ["N", 0.3333, 0.5, 0.1274], ["N", 0.5, 0.8333, 0.1274], ["N", 0.5, 0.3333, 0.1274], ["N", 0.6667, 0.6667, 0.1274], ["N", 0.8333, 1.0, 0.1274], ["N", 0.6667, 0.1667, 0.1274], ["N", 0.8333, 0.5, 0.1274], ["N", 0.0, 0.8333, 0.1274], ["N", 1.0, 0.3333, 0.1274], ["Ga", 0.1667, 0.6667, 0.1702], ["Ga", 0.3333, 1.0, 0.1702], ["Ga", 0.1667, 0.1667, 0.1702], ["Ga", 0.3333, 0.5, 0.1702], ["Ga", 0.5, 0.8333, 0.1702], ["Ga", 0.5, 0.3333, 0.1702], ["Ga", 0.6667, 0.6667, 0.1702], ["Ga", 0.8333, 1.0, 0.1702], ["Ga", 0.6667, 0.1667, 0.1702], ["Ga", 0.8333, 0.5, 0.1702], ["Ga", 0.0, 0.8333, 0.1702], ["Ga", 1.0, 0.3333, 0.1702], ["N", 0.0, 0.5, 0.1842], ["N", 0.1667, 0.8333, 0.1842], ["N", 0.0, 0.0, 0.1842], ["N", 0.1667, 0.3333, 0.1842], ["N", 0.3333, 0.6667, 0.1842], ["N", 0.3333, 0.1667, 0.1842], ["N", 0.5, 0.5, 0.1842], ["N", 0.6667, 0.8333, 0.1842], ["N", 0.5, 0.0, 0.1842], ["N", 0.6667, 0.3333, 0.1842], ["N", 0.8333, 0.6667, 0.1842], ["N", 0.8333, 0.1667, 0.1842], ["Ga", 0.0, 0.5, 0.2269], ["Ga", 0.1667, 0.8333, 0.2269], ["Ga", 0.0, 0.0, 0.2269], ["Ga", 0.1667, 0.3333, 0.2269], ["Ga", 0.3333, 0.6667, 0.2269], ["Ga", 0.3333, 0.1667, 0.2269], ["Ga", 0.5, 0.5, 0.2269], ["Ga", 0.6667, 0.8333, 0.2269], ["Ga", 0.5, 0.0, 0.2269], ["Ga", 0.6667, 0.3333, 0.2269], ["Ga", 0.8333, 0.6667, 0.2269], ["Ga", 0.8333, 0.1667, 0.2269], ["N", 0.1667, 0.6667, 0.2409], ["N", 0.3333, 1.0, 0.2409], ["N", 0.1667, 0.1667, 0.2409], ["N", 0.3333, 0.5, 0.2409], ["N", 0.5, 0.8333, 0.2409], ["N", 0.5, 0.3333, 0.2409], ["N", 0.6667, 0.6667, 0.2409], ["N", 0.8333, 1.0, 0.2409], ["N", 0.6667, 0.1667, 0.2409], ["N", 0.8333, 0.5, 0.2409], ["N", 0.0, 0.8333, 0.2409], ["N", 1.0, 0.3333, 0.2409], ["H", 0.3333, 1.0, 0.2632], ["H", 0.1667, 0.1667, 0.2632], ["H", 0.3333, 0.5, 0.2632], ["H", 0.5, 0.8333, 0.2632], ["H", 0.6667, 0.6667, 0.2632], ["H", 0.6667, 0.1667, 0.2632], ["H", 0.8333, 0.5, 0.2632], ["H", 0.0, 0.8333, 0.2632], ["H", 1.0, 0.3333, 0.2632], ["O", 0.077, 0.535, 0.8054], ["Al", 0.8978, 0.9575, 0.774], ["O", 0.1351, 0.6092, 0.9076], ["O", 0.3623, 0.1834, 0.9617], ["Al", 0.0552, 0.3288, 0.8709], ["O", 0.023, 0.0139, 0.9616], ["Al", 0.8156, 0.4642, 0.9448], ["O", 0.1944, 0.9705, 0.7582], ["O", 0.4571, 0.9936, 0.8551], ["Al", 0.1063, 0.1836, 0.6781], ["Mg", 0.5145, 0.8276, 0.676], ["Al", 0.0948, 0.4861, 0.7127], ["O", 0.4677, 0.6419, 0.6973], ["O", 0.3757, 0.4165, 0.7476], ["O", 0.8125, 0.541, 0.7168], ["O", 0.673, 0.3129, 0.6534], ["Al", 0.899, 0.788, 0.8869], ["O", 0.4237, 0.6579, 0.8971], ["O", 0.825, 0.4579, 0.9063], ["Al", 0.9928, 0.5683, 0.8863], ["O", 0.4889, 0.4531, 0.9086], ["Al", 0.3334, 0.8616, 0.8323], ["O", 0.7249, 0.8642, 0.9585], ["Mg", 0.8269, 0.9887, 0.6705], ["O", 0.4651, 0.6825, 0.755], ["Al", 0.4988, 0.5449, 0.7802], ["Al", 0.6573, 0.1209, 0.6709], ["Al", 0.8134, 0.0945, 0.7228], ["O", 0.2057, 0.1374, 0.7013], ["Al", 0.183, 0.0137, 0.7946], ["O", 0.5308, 0.4178, 0.8026], ["O", 0.4774, 0.153, 0.9102], ["Mg", 0.8862, 0.4769, 0.8177], ["Al", 0.1181, 0.6007, 0.7707], ["O", 0.2591, 0.7101, 0.8529], ["Al", 0.3663, 0.3425, 0.8202], ["O", 0.5269, 0.4038, 0.6968], ["O", 0.351, 0.8686, 0.9076], ["O", 0.0495, 0.3214, 0.9092], ["O", 0.5287, 0.9899, 0.7572], ["O", 0.8874, 0.8735, 0.8563], ["Al", 0.5129, 0.0257, 0.8935], ["Mg", 0.8393, 0.4855, 0.675], ["O", 0.5565, 0.6435, 0.8529], ["O", 0.6247, 0.6991, 0.7988], ["O", 0.0137, 0.5416, 0.652], ["O", 0.7545, 0.7541, 0.7011], ["O", 0.1629, 0.668, 0.7042], ["Al", 0.1194, 0.0308, 0.7312], ["O", 0.6607, 0.1635, 0.81], ["O", 0.3253, 0.4648, 0.8022], ["Mg", 0.6063, 0.2921, 0.7903], ["Al", 0.3503, 0.5481, 0.7291], ["Al", 0.8817, 0.8911, 0.9374], ["O", 0.1598, 0.4894, 0.7491], ["Mg", 0.6682, 0.7557, 0.7397], ["Mg", 0.6718, 0.5628, 0.8299], ["O", 0.2231, 0.448, 0.7005], ["Mg", 0.3454, 0.3496, 0.943], ["Al", 0.8823, 0.7271, 0.7178], ["Al", 0.2963, 0.7029, 0.8898], ["O", 0.814, 0.0055, 0.8025], ["Al", 0.4134, 0.5118, 0.8757], ["O", 0.6662, 0.8124, 0.6525], ["Al", 0.0609, 0.1911, 0.9286], ["O", 0.0073, 0.9562, 0.8058], ["O", 0.513, 0.9818, 0.6523], ["O", 0.2139, 0.1856, 0.9163], ["O", 0.72, 0.4205, 0.8449], ["Al", 0.7413, 0.0205, 0.9374], ["O", 0.6142, 0.9601, 0.911], ["O", 0.2627, 0.1933, 0.8002], ["O", 0.0138, 0.6629, 0.7547], ["O", 0.769, 0.9598, 0.7488], ["O", 0.777, 0.6014, 0.9557], ["O", 0.6763, 0.0019, 0.6964], ["O", 0.7936, 0.4324, 0.7725], ["Mg", 0.243, 0.9955, 0.6796], ["O", 0.0508, 0.1042, 0.7562], ["O", 0.3119, 0.6522, 0.6531], ["O", 0.6841, 0.1706, 0.8753], ["O", 0.9568, 0.1331, 0.7003], ["O", 0.3944, 0.3511, 0.8573], ["O", 0.481, 0.0032, 0.9607], ["O", 0.8079, 0.1483, 0.6514], ["Al", 0.3308, 0.8386, 0.9456], ["O", 0.737, 0.7356, 0.9097], ["Al", 0.766, 0.349, 0.873], ["O", 0.003, 0.865, 0.917], ["O", 0.3713, 0.1638, 0.6539], ["O", 0.9932, 0.18, 0.8497], ["Al", 0.4369, 0.8182, 0.7694], ["O", 0.9201, 0.3957, 0.7051], ["O", 0.3311, 0.9541, 0.714], ["O", 0.6356, 0.5552, 0.7542], ["O", 0.4433, 0.8104, 0.809], ["O", 0.8932, 0.0408, 0.9194], ["O", 0.1975, 0.8642, 0.9599], ["O", 0.2321, 0.4553, 0.8636], ["Al", 0.1696, 0.6811, 0.6659], ["Mg", 0.7173, 0.0828, 0.7781], ["Al", 0.6221, 0.5854, 0.9329], ["O", 0.6572, 0.9242, 0.8494], ["O", 0.965, 0.6918, 0.8691], ["Al", 0.6494, 0.653, 0.671], ["O", 0.2017, 0.3345, 0.6534], ["O", 0.9524, 0.4196, 0.863], ["O", 0.2115, 0.9035, 0.8186], ["O", 0.576, 0.1767, 0.6983], ["Al", 0.5196, 0.2726, 0.6751], ["O", 0.0141, 0.0371, 0.6532], ["Mg", 0.9968, 0.7983, 0.8305], ["Al", 0.4856, 0.0837, 0.7313], ["O", 0.1631, 0.3293, 0.9588], ["O", 0.6586, 0.3188, 0.9599], ["O", 0.2654, 0.7619, 0.7616], ["Mg", 0.3867, 0.2499, 0.8913], ["Mg", 0.232, 0.5482, 0.8273], ["Mg", 0.1981, 0.297, 0.7709], ["O", 0.8567, 0.6406, 0.8084], ["Al", 0.3378, 0.5087, 0.6694], ["Al", 0.5217, 0.3962, 0.7346], ["Al", 0.8161, 0.3862, 0.7358], ["Al", 0.6364, 0.0728, 0.8423], ["Mg", 0.6201, 0.8083, 0.8867], ["O", 0.0573, 0.8606, 0.7116], ["O", 0.518, 0.2444, 0.7495], ["O", 0.7918, 0.2157, 0.7446], ["Mg", 0.1733, 0.0058, 0.9379], ["O", 0.9701, 0.4883, 0.9606], ["O", 0.7788, 0.6178, 0.654], ["O", 0.3054, 0.6776, 0.9591], ["Mg", 0.1253, 0.4827, 0.9385], ["O", 0.8646, 0.7881, 0.7551], ["O", 0.4978, 0.5209, 0.9615], ["O", 0.1884, 0.8367, 0.6526], ["Al", 0.5811, 0.7779, 0.8259], ["Al", 0.8334, 0.6172, 0.7701], ["Al", 0.1801, 0.8189, 0.7346], ["O", 0.4907, 0.5299, 0.6507], ["Al", 0.5041, 0.1677, 0.9477], ["Al", 0.9148, 0.0169, 0.8338], ["O", 0.8027, 0.1588, 0.9609]]}, "definitions": "The barrier for holes is the channel's valence edge less the insulator's, and that for electrons is the insulator's conduction edge less the channel's. By our own rule, the glass's valence edge passes over one filled level for every 20 anions, which in oxides usually puts it 0.2 to 0.7 eV under the highest, and with nitrogen can put it further. Its conduction edge passes over up to as many empty levels that are spread over fewer than ten atoms.", "run_times": ["r²SCAN and HSE06 on the channel's crystal (4 atoms): 11 s on 16 vCPUs (Intel Xeon).", "melt, quench and vibrations of the glass with PET-MAD, 6 runs (127 atoms): 1,155 to 2,069 s each on 4 vCPUs (AMD EPYC, Intel Xeon).", "r²SCAN relaxation of the glass in the DFT code, 6 runs (127 atoms): 81 to 301 s each on 16 vCPUs (AMD EPYC, Intel Xeon).", "levels of the glass in the DFT code, once with HSE06 and twice with dielectric-dependent PBE0, 6 runs (127 atoms): 262 to 543 s each on 16 vCPUs (Intel Xeon).", "melt and quench of the insulator on the channel with PET-MAD, 10 runs (311 atoms): 880 to 2,045 s each on 16 vCPUs (AMD EPYC, Intel Xeon).", "r²SCAN relaxation of the stack in the DFT code, 10 runs (401 atoms): 300 to 602 s each on 16 vCPUs (AMD EPYC, Intel Xeon)."]}